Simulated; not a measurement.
{"formula": "Cu", "space_group": "Fm-3m", "property": "the elastic constants, and the bulk, shear and Young's moduli", "method": {"name": "small strains, starting from the crystal as relaxed in MS2", "program": "VASP 6.6.1", "run_in": "MS2", "as_run": ["VASP strained the relaxed crystal, in MS2."], "in_general": "The cell is strained slightly along each independent direction, its atoms are relaxed, and the elastic constants are read from the stresses, in the ground state's own method and magnetic order. The moduli are Hill's means for a dense polycrystal at 0 K. They say how a perfect crystal gives at first, and nothing of when it yields or breaks. Our DFT code, VASP or ABINIT gives the forces and stresses, and our own scripts fit the constants to them. Outside our DFT code they also relax the atoms, and they correct VASP's stress for its cutoff."}, "notes": ["VASP strained the relaxed crystal, in MS2."], "structure": {"cell": {"a": 3.56}, "sites": [["Cu", "4a", 0, 0, 0]], "relaxed_in": "MS2", "starting_structure": "a measured one from the Crystallography Open Database"}, "values": {"bulk_modulus_in_GPa": 168, "shear_modulus_in_GPa": 61, "Young's_modulus_in_GPa": 164}, "notes_on_the_results": {"notes": ["Elastic constants in GPa (atoms relaxed under strains of about 2%): C₁₁ = 210, C₁₂ = 147, C₄₄ = 96.1.", "A polycrystal, by Hill's mean: bulk modulus 168 GPa, shear modulus 61.4 GPa, Young's modulus 164 GPa, Poisson's ratio 0.34."]}, "run_times": {"this_calculation": ["The learned potential PET-OMat, finite-difference Hessian to precondition DFT's relaxation, 2 runs (1 atom): 1 to 2 s each on 4 vCPUs (Intel Xeon).", "VASP, MS2 relaxation in a fixed cell for the elastic constants, 2 runs (1 atom, 32×32×32 k-mesh, 1 step): 2.3 to 2.6 min each on 16 vCPUs (Intel Xeon).", "Together these used 79 vCPU-minutes."]}}